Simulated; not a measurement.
{"formula": "MnCo3", "space_group": "Fm-3m", "property": "magnetic ground state among collinear orders", "method": {"name": "r²SCAN", "program": "dft", "known_error": "On metals of V to Ni other than oxides and halides in our tests, it told rightly whether a magnet has a net moment or is an antiferromagnet in 82 of 96, made strong magnets' net moments 14% too large on average, and gave moments to 13 of 22 that have no magnetic order. Its competing phases and elements may have used any of our builds. Put on one zero, their energies agreed within 0.13 meV per atom in nine of ten, but about one magnetic run in fifty ended in another state."}, "notes": ["The moments are spins alone, and a site's is that within a sphere whose radius is about 0.4 of its atom's shortest bond.", "A label such as Co1 counts that element's sites, in the structure's order.", "Moments that are too large can reverse the polarisation's sign, as they do in iron.", "r²SCAN puts the magnetic metals Cr, Fe and Co too low in energy beside many of their compounds, so one that has been made can seem unstable, most of all where that element is among its competing phases.", "In our tests r²SCAN made most magnetic metals' net moments too large, a few by over half. A weak moment can be several times too large, and even a large one may not be real."], "caution": "Some of these results are doubtful; see the notes after them.", "structure": {"cell": {"a": 5.69}, "sites": [["Mn", "4a", 0, 0, 0], ["Co", "4b", 0.5, 0.5, 0.5], ["Co", "8c", 0.25, 0.25, 0.25]], "relaxed_in": "r²SCAN", "starting_structure": "a calculated one from the Alexandria database"}, "values": {"magnetic_order": "ferromagnetic", "kind_of_order_is_decided_in_this_method": true, "net_moment_μB_per_formula_unit": 9.1, "magnetisation_T": 2.3, "site_moments_μB": {"Mn": 3.36, "Co1": 2.19, "Co2": 1.95}, "spin_polarisation_at_fermi_level_percent": -55, "list_of_orders": [{"order": "parallel spins", "energy_meV_per_magnetic_atom": 0}, {"order": "spins opposed in 1/4 of the Co2–Mn pairs at 2.46 Å, 1/4 of the Co1–Co2 pairs at 2.46 Å and 1/3 of the Co2–Co2 pairs at 2.85 Å", "energy_meV_per_magnetic_atom": 188}, {"order": "spins opposed in half of the Co2–Mn pairs at 2.46 Å, 1/4 of the Co1–Co2 pairs at 2.46 Å and half of the Co2–Co2 pairs at 2.85 Å", "energy_meV_per_magnetic_atom": 217}, {"order": "Co opposed to Mn (spins opposed in all of the Co2–Mn pairs at 2.46 Å, none of the Co1–Co2 pairs at 2.46 Å and none of the Co2–Co2 pairs at 2.85 Å)", "energy_meV_per_magnetic_atom": 303}]}, "measured": ["Measured on Co0.75Mn0.25 (alloy, Fm-3m): ordered moment 0.21 μB (for Mn, average moment).", "Measured on Co0.75Mn0.25 (alloy, Fm-3m): saturation moment per atom 0.5 μB (magnetisation)."], "ground_state": {"method": "r²SCAN", "program": "dft", "energy_above_hull_meV_per_atom": 18}, "notes_on_the_results": {"notes": ["By their coarse meshes of k-points, the list's energies can be several meV off.", "The polarisation is averaged over about 0.1 eV, and is negative since it favours the minority spin.", "This is the lowest state found from 12 collinear starts. The list's distances and energies, per Mn or Co atom, are from rougher runs with fewer k-points, on the structure relaxed from parallel spins. With the two compared states relaxed and with the full k-points, the best other state of short period (spins opposed in half of the Co2–Mn pairs at 2.46 Å, 1/4 of Co1–Co2 at 2.46 Å and half of Co2–Co2 at 2.85 Å) lies 200 meV per Mn or Co atom higher. An order that turns over less often, as with two layers up and two down, or unevenly, as with one spin in four, lies closer to parallel spins, at +169 meV per Mn or Co atom with the full k-points, but isn't counted as the best other state. The list leaves out further states, from +255 up."]}}